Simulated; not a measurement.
{"formula": "IrAt3", "space_group": "C2/m", "property": "electric field gradients and quadrupole couplings", "method": {"name": "r²SCAN+rVV10", "program": "dft", "known_error": "These runs use's own PAW data, which differ from the ground state's."}, "notes": ["The gradients are for atoms at rest. Vzz is the tensor's principal value of largest size. A coupling is the size of eQVzz/h, for the isotope's tabulated quadrupole moment Q (Stone, IAEA, INDC(NDS)-0833, 2021). A site's number counts its element's sites in the structure's order.", "Spin–orbit coupling is left out, which can move the gradients at and beside Ir and At. In our tests it moved some heavy elements' by next to nothing, and Bi's in Bi₂Se₃ by over half.", "We haven't compared a gradient at At1 and At2 with measurement, so the known error doesn't cover it.", "The remaining notes are on the crystal's structure and ground state.", "Nearly all the compounds of At from which the hull is built are copies of like elements' compounds, so a missing competing phase is likelier than usual.", "Spin–orbit coupling, left out unless a result names it, is strong in At. In our r²SCAN tests it raised four astatides' formation energies by 0.2 eV per At atom, lowered KAtF₄'s by as much, and narrowed the astatides' gaps by up to 0.9 eV.", "The ground state's two gaps alone don't show whether spin–orbit coupling has inverted the bands.", "With spin–orbit coupling a gap in r²SCAN+rVV10 is usually too narrow, unless the bands are inverted, so it needn't be nearer the real one than the gap without."], "caution": "The crystal's structure or ground state is in some doubt; see the notes after the results.", "structure": {"cell": {"a": 7.024, "b": 12.168, "c": 6.975, "beta": 107.86}, "sites": [["Ir", "4g", 0, 0.1666, 0], ["At", "4i", 0.2198, 0, 0.2363], ["At", "8j", 0.2464, 0.3242, 0.2335]], "relaxed_in": "r²SCAN+rVV10", "starting_structure": "a guess, made by putting other elements into another crystal's structure, with its cell estimated from like compounds, by learned potentials and a fit to DFT's volumes"}, "values": {"sites": {"Ir": {"Vzz_1e21_V_per_m2": 3.75, "asymmetry": 0.08, "Vzz_axis": "at 53° to its shortest bond (to At)", "isotope": "191Ir", "quadrupole_coupling_size_MHz": 74.0, "highest_NQR_line_MHz": 37.0}, "At1": {"Vzz_1e21_V_per_m2": -135, "asymmetry": 0.23}, "At2": {"Vzz_1e21_V_per_m2": -141, "asymmetry": 0.22}}}, "ground_state": {"method": "r²SCAN+rVV10", "program": "dft", "energy_above_hull_meV_per_atom": null, "magnetic_order": "none"}, "notes_on_the_results": {"notes": ["By Löwdin's projections in the DFT code, Ir's d orbitals hold 8.10 electrons, and dxy + dx²−y² − (dxz + dyz)/2 − dz² is +0.02, with z along the axis of Vzz. These counts move charge from anions to cations, so they compare only between sites with like neighbours, and to about 0.03 electron. A positive imbalance makes Vzz more positive, but uneven p orbitals, which aren't counted, often outweigh it.", "The gradient at Ir is less sure than the known error says.", "The remaining notes are on the crystal's structure and ground state.", "At its size, the gap in r²SCAN+rVV10 is typically 20 to 40% too narrow, by our tests, and can be under half the real one.", "We don't give the energy above the hull, which is in doubt."]}, "run_times": {"this_property": ["r²SCAN+rVV10 single point with electric field gradients (8 atoms, 135 k-points): 13 s on 4 vCPUs (Intel Xeon).", "r²SCAN+rVV10 single point (8 atoms, 135 k-points): 47 s on 4 vCPUs (Intel Xeon).", "Together these used 4.0 vCPU-minutes."]}}